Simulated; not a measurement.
{"formula": "La2CoO5", "space_group": "Pnma", "property": "band gap", "method": {"name": "HSE06, without phonons or spin–orbit coupling", "program": "dft", "known_error": "In our tests on 44 magnetic insulators of 3d metals, HSE06 missed the measured gap, mostly an edge of absorption, by 0.7 eV on average, and was usually too wide."}, "notes": ["HSE06's band edges were sought on its k-mesh, at points where the ground state's bands lie at or near their edges, and where its own levels pointed to a narrower gap. So a place that symmetry doesn't fix is usually taken from those bands, and is only rough.", "HSE06 can hold up moments and open a false gap in a compound that is really a metal, as many with one d electron or a mixed valence are.", "Coordinates of k are in the reciprocal axes of the conventional cell.", "The remaining notes are on the crystal's structure and ground state.", "r²SCAN+U can choose the wrong magnetic order, or give one to a crystal that really has none."], "caution": "The crystal's structure or ground state is in some doubt; see the notes after the results.", "structure": {"cell": {"a": 10.848, "b": 4.001, "c": 11.092}, "sites": [["La", "4c", 0.0726, 0.25, 0.2135], ["La", "4c", 0.1376, 0.25, 0.5653], ["Co", "4c", 0.2121, 0.25, 0.8661], ["O", "4c", 0.0554, 0.25, 0.7972], ["O", "4c", 0.2118, 0.25, 0.0241], ["O", "4c", 0.2521, 0.25, 0.3676], ["O", "4c", 0.2975, 0.25, 0.7269], ["O", "4c", 0.4814, 0.25, 0.0949]], "relaxed_in": "r²SCAN+U (U = 2.3 eV on Co)", "starting_structure": "a guess, made by putting other elements into a known structure and scaling its cell"}, "values": {"band_gap_eV": 0.13, "gap_type": "indirect", "valence_top_at": "near k = (0, 0.25, 0.5)", "conduction_bottom_at": "Γ", "least_direct_gap_eV": 0.24, "least_direct_gap_at": "Γ", "sizes_of_the_largest_moments_within_atomic_spheres_μB": {"Co": 2.36, "O": 0.19}}, "ground_state": {"method": "r²SCAN+U", "program": "dft", "energy_above_hull_meV_per_atom": 94, "band_gap_eV": 0.0, "magnetic_order": "antiferromagnetic", "kind_of_order_is_decided_in_this_method": false}, "notes_on_the_results": {"notes": ["The remaining notes are on the crystal's structure and ground state.", "The magnetic order is undecided, since the lowest states are too close to rank with confidence.", "The crystal comes out as a metal with its U, which suits insulators: a U favours moments, and an order of charges or orbitals that would open a gap can be missed."]}, "run_times": {"this_property": ["HSE06 single point with band energies, 5 runs (32 atoms, 32 k-points, spin-polarised): from 5.6 min (bands at 7 k-points) to 11 min (bands at 5 k-points) on 32 vCPUs (Intel Xeon), summing to 41 min.", "PBEsol+U single point, 8 runs (32 atoms, 6 k-points, spin-polarised): 29 to 46 s each on 4 vCPUs (Intel Xeon), summing to 5.0 min.", "PBEsol+U search for the lowest filling of the orbitals (32 atoms, 6 k-points, spin-polarised, light settings): 8.4 min on 4 vCPUs (Intel Xeon).", "Together these used 23 vCPU-hours."]}}